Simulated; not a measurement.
{"formula": "GdCuSb2", "space_group": "P4/nmm", "property": "relaxed structure and formation energy", "method": {"name": "r²SCAN", "program": "dft", "known_error": "On compounds other than oxides and halides in our tests, it missed measured formation enthalpies by 0.06 eV per atom and volumes by 1.6% on average. Its competing phases and elements may have used one too. Put on one zero, their energies agreed within 0.13 meV per atom in nine of ten, but about one magnetic run in fifty ended in another state."}, "notes": ["A learned potential took the relaxation's first steps, and DFT finished it. No distortion of lower symmetry was looked for, except any that an order of spins or orbitals brings, so the crystal may be unstable against one.", "The values with spin–orbit coupling rest on a further run, with no atom moved and the spins started along c. All the others leave it out.", "The hull is built from a list of measured and predicted phases of these elements, in the same method. Most of those were relaxed by a learned potential and then loosely by DFT, which in a few left the potential's cell as it was.", "In our tests the cohesive energies of 22 transition metals missed by 0.4 eV per atom on average, and a compound carries its elements' errors in proportion.", "The states at the Fermi level are averaged over about 0.1 eV.", "A label such as Sb1 counts that element's sites, in the structure's order.", "The formation energy is relative to ferromagnetic hcp Gd, fcc Cu and rhombohedral Sb.", "Our list of phases has no other structure of this formula, so none was compared.", "r²SCAN can choose the wrong magnetic order in a metal."], "caution": "Some of these results are doubtful; see the notes after them.", "structure": {"origin_choice": 2, "cell": {"a": 4.284, "c": 10.089}, "sites": [["Gd", "2c", 0.25, 0.25, 0.2522], ["Cu", "2a", 0.75, 0.25, 0], ["Sb", "2b", 0.75, 0.25, 0.5], ["Sb", "2c", 0.25, 0.25, 0.845]], "relaxed_in": "r²SCAN", "before_relaxation": {"source": "a calculated one from the Materials Project", "space_group": "P4/nmm", "origin_choice": 2, "cell": {"a": 4.304, "c": 9.998}, "sites": [["Gd", "2c", 0.25, 0.25, 0.2527], ["Cu", "2a", 0.75, 0.25, 0], ["Sb", "2b", 0.75, 0.25, 0.5], ["Sb", "2c", 0.25, 0.25, 0.8454]]}}, "values": {"formation_energy_eV_per_atom": -0.702, "energy_above_hull_meV_per_atom": 0, "cohesive_energy_eV_per_atom": 3.95, "band_gap_eV": 0.0, "states_at_fermi_level_per_eV_per_atom": 0.3, "unenhanced_sommerfeld_coefficient_mJ_per_K2_per_mol_of_atoms": 0.71, "density_g_per_cm3": 8.33, "volume_Å3_per_atom": 23.15, "magnetic_order": "antiferromagnetic", "kind_of_order_is_decided_in_this_method": false, "net_moment_μB_per_formula_unit": 0.0, "formation_energy_with_spin_orbit_eV_per_atom": -0.703, "band_gap_with_spin_orbit_eV": 0.0, "states_at_fermi_level_with_spin_orbit_per_eV_per_atom": 0.29, "dimensions_of_bonding": 3, "is_polar": false, "nearest_neighbours_Å": {"Cu–Sb": 2.65, "Sb–Sb": 3.03, "Gd–Sb": 3.18}, "neighbours": {"Gd": "8 Sb (4 at 3.18 and 4 at 3.29 Å) and 4 Cu at 3.33 Å [distorted cuboctahedron]", "Cu": "4 Sb at 2.65 Å, 4 Cu at 3.03 Å and 4 Gd at 3.33 Å", "Sb1": "4 Sb at 3.03 Å and 4 Gd at 3.29 Å", "Sb2": "4 Cu at 2.65 Å and 4 Gd at 3.18 Å"}, "lowest_mixture_of_other_formulas": [{"formula": "Gd4Cu3Sb8", "space_group": "I-42m", "share_of_atoms": 0.938, "formation_energy_eV_per_atom": -0.743, "structure_is_by_analogy": true}, {"formula": "Cu", "share_of_atoms": 0.062}], "energy_above_that_mixture_meV_per_atom": -6}, "notes_on_the_results": {"notes": ["The relaxed crystal is itself among the listed phases, one from the Materials Project, and the Materials Project or the COD lists a sample in its space group.", "The magnetic order is undecided, since the lowest states are too close to rank with confidence."]}, "run_times": {"relaxation_and_ground_state": ["r²SCAN single point, 9 runs (spin-polarised): from 11 s (8 atoms, 64 k-points) to 56 s (8 atoms, 512 k-points) on 4 vCPUs (AMD EPYC), summing to 4.2 min.", "r²SCAN single point, 3 runs (16 atoms, spin-polarised): from 11 s (96 k-points, light settings) to 28 s (256 k-points) on 16 vCPUs (AMD EPYC), summing to 56 s.", "r²SCAN relaxation, 5 runs (spin-polarised): from 15 s (8 atoms, 512 k-points, 4 steps) to 58 s (16 atoms, 256 k-points, 5 steps) on 16 vCPUs (AMD EPYC), summing to 2.4 min.", "r²SCAN single point with band energies (16 atoms, 256 k-points, bands at 191 k-points, spin-polarised): 72 s on 16 vCPUs (AMD EPYC).", "r²SCAN single point with density of states (16 atoms, 72 k-points, 576-point k-mesh for the density of states, spin-polarised): 47 s on 16 vCPUs (AMD EPYC).", "r²SCAN+SOC single point with density of states (16 atoms, 72 k-points, 576-point k-mesh for the density of states): 24 min on 16 vCPUs (AMD EPYC).", "Together these used 8.1 vCPU-hours."]}}